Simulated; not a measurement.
{"formula": "Ba2AsF7", "space_group": "C2/c", "property": "orbital make-up of the electronic states", "method": {"name": "r²SCAN, with Löwdin's projections of the states", "program": "our DFT code", "known_error": "In our tests on 61 crystals, our DFT code and VASP agreed within 0.05 eV on a centre and 1 point on a share nine times in ten, but another choice of orbitals often changes a share by 10 to 60% of itself, and typically moves a centre by 0.1 eV, or by 0.3 for an early metal's d and 0.7 for a metal's p."}, "notes": ["Our DFT code projects the states on free atoms' orbitals, made orthogonal by Löwdin's method, and our own script averages over energy, so counts and shares are approximate.", "A shell's centre is the mean energy of the middle 80% of its filled states, over all its element's atoms, and its marks are the means around their 10% and 90% points. Its count includes its share of the bonds, so a formally empty shell has one too.", "What a shell has below the lowest energy that is counted, as in the 2s bands of N, O and F, is left out, so its count can be short.", "Energies are from the valence-band top, and states are counted down to −12 eV, or −17 for Ba 5p and As 4s. A shell may have gaps between its marks, so its centre is a mean and needn't be a level. Weight in a distant band can pull a mark far out, and the centre too.", "The shares of the highest filled and the lowest empty state are means over any states that are degenerate with them. Those within 0.3 eV can differ, since a flatter band nearby can outweigh that state.", "The rest of the states lies in shells that aren't named, such as most elements' outer s, or in no orbital, as between the atoms. Most metals' empty p shells aren't projected on, so their neighbours' counts and shares take in part of that weight.", "The empty d shell of Ba is projected on for the shares, and not for the counts.", "The d shell of Ba is wide enough to take in part of the neighbours' states, so its weight in the filled states can be too high.", "These states are calculated without spin–orbit coupling, which would split Ba 5p.", "The remaining notes are on the crystal's structure and ground state.", "The gap of a halide in r²SCAN is typically 25 to 35% too narrow, by our tests."], "values": {"filled_shells": {"Ba 5p": {"electrons_per_atom": 5.9, "centre_eV": -9.67, "lower_mark_eV": -10.0, "upper_mark_eV": -8.4}, "As 4s": {"electrons_per_atom": 1.6, "centre_eV": -6.52, "lower_mark_eV": -10.2, "upper_mark_eV": -0.1}, "As 4p": {"electrons_per_atom": 1.3, "centre_eV": -4.33, "lower_mark_eV": -5.4, "upper_mark_eV": -0.1}, "F 2p": {"electrons_per_atom": 5.7, "centre_eV": -2.66, "lower_mark_eV": -5.3, "upper_mark_eV": -1.2}}, "shares_within_0.3_eV_of_the_valence_band_top_percent": {"F 2p": 58, "As 4s": 25, "As 4p": 13, "Ba 5d": 2, "the rest": 3}, "shares_within_0.3_eV_of_the_conduction_band_bottom_percent": {"As 4p": 42, "Ba 5d": 19, "F 2p": 17, "As 4s": 7, "the rest": 16}, "shares_of_the_highest_filled_state_percent": {"F 2p": 59, "As 4s": 25, "As 4p": 13, "Ba 5d": 2, "the rest": 2}, "shares_of_the_lowest_empty_state_percent": {"As 4p": 41, "F 2p": 16, "Ba 5d": 14, "As 4s": 6, "the rest": 24}}, "structure": {"cell": {"a": 13.875, "b": 7.133, "c": 8.829, "beta": 129.64}, "sites": [["Ba", "8f", 0.1944, 0.0449, 0.1006], ["As", "4e", 0, 0.3895, 0.25], ["F", "4e", 0, 0.1363, 0.25], ["F", "8f", 0.0886, 0.344, 0.1452], ["F", "8f", 0.1661, 0.3507, 0.5078], ["F", "8f", 0.1542, 0.1754, 0.7921]], "relaxed_in": "r²SCAN", "starting_structure": "a calculated one from the Alexandria database"}, "ground_state": {"method": "r²SCAN", "program": "our DFT code", "energy_above_hull_meV_per_atom": 50, "magnetic_order": "none"}, "notes_on_the_results": {"notes": ["The highest energy at which Ba 5p holds most of the states is −9.13 eV, with no empty range between that and the next filled states."]}, "run_times": {"this_property": ["Our DFT code, r²SCAN single point with density of states, 2 runs (20 atoms, 5×5×5 k-mesh, 10×10×10 k-mesh for the density of states): 69 to 86 s each on 16 vCPUs (AMD EPYC).", "Of these, the runs added for the analysis of the shells (methods run: r²SCAN) used 23 vCPU-minutes.", "Of these, the runs added for the analysis of the band edges (methods run: r²SCAN) used 18 vCPU-minutes.", "A calculation may also rest on runs that weren't added for it."]}}